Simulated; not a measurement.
{"formula": "FrIrF6", "space_group": "C2/m", "property": "band gap", "method": {"name": "HSE06, without phonons or spin–orbit coupling", "program": "dft", "known_error": "In our one test on a magnet of a 4d or 5d metal HSE06's gap was about 2 eV wider than the measured one, and in 44 magnetic insulators of 3d metals it missed by 0.7 eV on average."}, "notes": ["Whether the gap is direct is judged in the zone of the magnetic cell, which is twice as large as the crystal's primitive cell and folds its bands.", "Spin–orbit coupling, which is left out, may change this gap.", "The remaining notes are on the crystal's structure and ground state.", "Nearly all the compounds of Fr from which the hull is built are copies of like elements' compounds, so a missing competing phase is likelier than usual.", "The magnetic orders were compared without spin–orbit coupling, which is strong on Ir, and can change which is lowest.", "r²SCAN can choose the wrong magnetic order, or give one to a crystal that really has none."], "caution": "The crystal's structure or ground state is in some doubt; see the notes after the results.", "values": {"band_gap_eV": 1.93, "gap_type": "indirect", "least_direct_gap_eV": 1.99, "band_gap_with_spin_orbit_eV": null}, "structure": {"cell": {"a": 10.388, "b": 5.666, "c": 6.453, "beta": 124.61}, "sites": [["Fr", "2a", 0, 0, 0], ["Ir", "2d", 0, 0.5, 0.5], ["F", "4i", 0.4113, 0, 0.6903], ["F", "8j", 0.1453, 0.2694, 0.7163]], "relaxed_in": "r²SCAN", "starting_structure": "a guess, made by putting other elements into another crystal's structure, with its cell estimated from like compounds, by learned potentials and a fit to DFT's volumes"}, "ground_state": {"method": "r²SCAN", "program": "dft", "energy_above_hull_meV_per_atom": 0, "band_gap_eV": 0.44, "band_gap_with_spin_orbit_eV": 0.46, "magnetic_order": "antiferromagnetic"}, "notes_on_the_results": {"notes": ["HSE06 with spin–orbit coupling isn't set up here for magnets. The change that the coupling makes in r²SCAN would leave a gap of 1.95 eV, but what it does to this partly filled shell there needn't hold in HSE06.", "The remaining notes are on the crystal's structure and ground state.", "The crystal's relaxation began in space group R-3m with 8 atoms in the primitive cell, and didn't keep that symmetry.", "By the formula's charges, its Ir has four 5d electrons, and in an octahedron spin–orbit coupling usually leaves such an ion with no moment (J = 0). So the real crystal may well have no moments on Ir, and no order of them. In our tests K₂OsBr₆ and Ba₂YIrO₆ kept their moments even with the coupling, though both are really non-magnetic (Warzanowski et al., doi:10.1103/PhysRevB.108.125120, 2023; and Hammerath et al., arXiv:1707.06027, 2017)."]}, "run_times": {"this_property": ["HSE06 single point with band energies (16 atoms, 24 k-points, bands at 5 k-points, spin-polarised): 28 s on 32 vCPUs (Intel Xeon)."]}}